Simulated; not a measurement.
{"formula": "C14H26CoO6", "space_group": "P-1", "property": "electric field gradients and quadrupole couplings", "method": {"name": "r²SCAN+rVV10", "program": "dft", "known_error": "In our tests on 74 crystals, none a known magnet or with a U, 83 quadrupole couplings lay typically 10% from the measured ones, but small ones can be far off, and in four salts with nearly degenerate d orbitals Fe's Mössbauer splittings were mostly 1.6 to 3 times too large."}, "notes": ["The gradients are for atoms at rest. Vzz is the tensor's principal value of largest size. A coupling is the size of eQVzz/h, for the isotope's tabulated quadrupole moment Q (Stone, IAEA, INDC(NDS)-0833, 2021). A site's number counts its element's sites in the structure's order.", "The gradients are those of the magnetic state, whose order, uneven filling of the orbitals or slight distortion can give a site a gradient or an asymmetry that the structure's symmetry forbids. Where it makes a site's atoms differ, the largest is given. An NQR line leaves out the hyperfine field of that order, which would split it.", "Our tests had no ²H. Where water or a CH₃, NH₃ or NH₄ group turns, a measured coupling is an average, and can be far smaller.", "The remaining notes are on the crystal's structure and ground state.", "Without a U, the gap in r²SCAN+rVV10 of a compound with moments on an open d shell can be several times too narrow.", "r²SCAN+rVV10 can choose the wrong magnetic order, or give one to a crystal that really has none."], "caution": "Some of these results are doubtful; see the notes after them.", "structure": {"cell": {"a": 5.236, "b": 8.725, "c": 8.949, "alpha": 74.57, "beta": 80.57, "gamma": 77.87}, "sites": [["Co", "1a", 0, 0, 0], ["H", "2i", -0.0303, 0.4738, 0.6767], ["H", "2i", 0.2165, 0.786, 0.5], ["H", "2i", 0.1778, 0.1892, 0.2655], ["H", "2i", 0.2071, 0.5692, 0.815], ["H", "2i", 0.2526, 0.4585, 1.0093], ["H", "2i", 0.2629, 0.5802, 0.4914], ["H", "2i", 0.24, 0.9097, 0.6818], ["H", "2i", 0.2967, 0.147, 0.4491], ["H", "2i", 0.3736, 0.3166, 0.3012], ["H", "2i", 0.44, 0.0383, 0.7083], ["H", "2i", 0.4941, 0.7046, 0.3882], ["H", "2i", 0.4942, 0.4222, 0.8571], ["H", "2i", 0.502, 0.8506, 0.9505], ["C", "2i", -0.008, 0.3529, 0.7512], ["C", "2i", 0.1369, 0.7573, 0.284], ["C", "2i", 0.1521, 0.32, 0.8708], ["C", "2i", 0.285, 0.7018, 0.425], ["C", "2i", 0.2816, 0.4516, 0.8875], ["C", "2i", 0.3444, 0.1919, 0.3234], ["C", "2i", 0.4114, 0.9127, 0.7352], ["O", "2i", 0.1406, 0.9011, 0.2061], ["O", "2i", 0.2032, 0.1828, 0.9664], ["O", "2i", 0.3441, 0.858, 0.9002]], "relaxed_in": "r²SCAN+rVV10", "starting_structure": "a measured one from the Crystallography Open Database"}, "values": {"sites": {"Co": {"Vzz_1e21_V_per_m2": 10.9, "asymmetry": 0.99, "isotope": "59Co", "quadrupole_coupling_size_MHz": 110, "highest_NQR_line_MHz": 21.2}, "H1": {"Vzz_1e21_V_per_m2": 2.96, "asymmetry": 0.13, "isotope": "2H", "quadrupole_coupling_size_MHz": 0.205, "highest_NQR_line_MHz": 0.16}, "H2": {"Vzz_1e21_V_per_m2": 2.82, "asymmetry": 0.03, "isotope": "2H", "quadrupole_coupling_size_MHz": 0.195, "highest_NQR_line_MHz": 0.148}, "H3": {"Vzz_1e21_V_per_m2": 2.78, "asymmetry": 0.02, "isotope": "2H", "quadrupole_coupling_size_MHz": 0.192, "highest_NQR_line_MHz": 0.145}, "H4": {"Vzz_1e21_V_per_m2": 2.83, "asymmetry": 0.03, "isotope": "2H", "quadrupole_coupling_size_MHz": 0.196, "highest_NQR_line_MHz": 0.148}, "H5": {"Vzz_1e21_V_per_m2": 2.8, "asymmetry": 0.02, "isotope": "2H", "quadrupole_coupling_size_MHz": 0.194, "highest_NQR_line_MHz": 0.146}, "H6": {"Vzz_1e21_V_per_m2": 2.83, "asymmetry": 0.03, "isotope": "2H", "quadrupole_coupling_size_MHz": 0.196, "highest_NQR_line_MHz": 0.148}, "H7": {"Vzz_1e21_V_per_m2": 2.73, "asymmetry": 0.08, "isotope": "2H", "quadrupole_coupling_size_MHz": 0.189, "highest_NQR_line_MHz": 0.145}, "H8": {"Vzz_1e21_V_per_m2": 2.81, "asymmetry": 0.03, "isotope": "2H", "quadrupole_coupling_size_MHz": 0.194, "highest_NQR_line_MHz": 0.147}, "H9": {"Vzz_1e21_V_per_m2": 2.81, "asymmetry": 0.02, "isotope": "2H", "quadrupole_coupling_size_MHz": 0.194, "highest_NQR_line_MHz": 0.147}, "H10": {"Vzz_1e21_V_per_m2": 2.68, "asymmetry": 0.08, "isotope": "2H", "quadrupole_coupling_size_MHz": 0.185, "highest_NQR_line_MHz": 0.143}, "H11": {"Vzz_1e21_V_per_m2": 2.73, "asymmetry": 0.02, "isotope": "2H", "quadrupole_coupling_size_MHz": 0.189, "highest_NQR_line_MHz": 0.143}, "H12": {"Vzz_1e21_V_per_m2": 2.73, "asymmetry": 0.04, "isotope": "2H", "quadrupole_coupling_size_MHz": 0.188, "highest_NQR_line_MHz": 0.143}, "H13": {"Vzz_1e21_V_per_m2": 3.11, "asymmetry": 0.16, "isotope": "2H", "quadrupole_coupling_size_MHz": 0.215, "highest_NQR_line_MHz": 0.17}, "C1": {"Vzz_1e21_V_per_m2": -0.147, "asymmetry": 0.62}, "C2": {"Vzz_1e21_V_per_m2": 4.11, "asymmetry": 0.57}, "C3": {"Vzz_1e21_V_per_m2": 4.16, "asymmetry": 0.68}, "C4": {"Vzz_1e21_V_per_m2": 0.47, "asymmetry": 0.54}, "C5": {"Vzz_1e21_V_per_m2": 0.61, "asymmetry": 0.25}, "C6": {"Vzz_1e21_V_per_m2": 0.4, "asymmetry": 0.87}, "C7": {"Vzz_1e21_V_per_m2": 4.04, "asymmetry": 0.18}, "O1": {"Vzz_1e21_V_per_m2": -13.0, "asymmetry": 0.56, "isotope": "17O", "quadrupole_coupling_size_MHz": 8.05, "highest_NQR_line_MHz": 2.29}, "O2": {"Vzz_1e21_V_per_m2": -11.7, "asymmetry": 0.79, "isotope": "17O", "quadrupole_coupling_size_MHz": 7.23, "highest_NQR_line_MHz": 1.98}, "O3": {"Vzz_1e21_V_per_m2": -15.5, "asymmetry": 0.88, "isotope": "17O", "quadrupole_coupling_size_MHz": 9.62, "highest_NQR_line_MHz": 2.59}}}, "ground_state": {"method": "r²SCAN+rVV10", "program": "dft", "energy_above_hull_meV_per_atom": 120, "magnetic_order": "ferromagnetic", "kind_of_order_is_decided_in_this_method": false}, "notes_on_the_results": {"notes": ["By Löwdin's projections, Co's d orbitals hold 7.25 electrons, and dxy + dx²−y² − (dxz + dyz)/2 − dz² is +0.40, with z along the axis of Vzz. These counts move charge from anions to cations, so they compare only between sites with like neighbours, and to about 0.03 electron. A positive imbalance makes Vzz more positive, but uneven p orbitals, which aren't counted, often outweigh it.", "Where the asymmetry is near 1, Vzz's sign and axis say little.", "The remaining notes are on the crystal's structure and ground state.", "Its volume ends 8% smaller than in the measured structure from which it began. The calculation leaves out thermal and zero-point expansion.", "The magnetic order is undecided, since the lowest states are too close to rank with confidence."]}, "run_times": {"this_property": ["r²SCAN+rVV10 single point with electric field gradients (47 atoms, 120 k-points, spin-polarised): 1.8 min on 16 vCPUs (Intel Xeon).", "r²SCAN+rVV10 single point (47 atoms, 120 k-points, spin-polarised): 99 s on 16 vCPUs (AMD EPYC).", "Together these used 55 vCPU-minutes."]}}